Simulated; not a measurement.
{"formula": "CoPd6Cu5", "space_group": "Immm", "property": "magnetocrystalline anisotropy and orbital moments", "method": {"name": "r²SCAN with spin–orbit coupling, in the projected form, by second variation, summed by tetrahedra", "program": "dft", "known_error": "On 20 ferromagnetic metals in our tests, given their measured structures and orders, it had the measured easy direction for 16 and the anisotropy constant within a factor of two for 10, but another order can reverse its sign. r²SCAN has no unique form for spins that can tilt. On 60 random magnets with small cells, in the DFT code but with smearing, older PAW data and coarser k-meshes, the spin–orbit part in its multicollinear form, which we trust less, differed from the projected form's by a median of 21%, and had the other sign for 6. In the projected form, second variation came within 10% of self-consistent runs for 56 of the 58 of those that had both."}, "notes": ["The anisotropy field is 2K/M, the magnetic hardness is √(K/μ₀M²), and the bound on the energy product is for a coercivity as large as that field.", "The anisotropy is for 0 K, and includes the dipolar energy. We haven't tested the orbital moments against measurements.", "An element's sites are numbered as they come in the structure.", "The remaining notes are on the crystal's structure and ground state.", "r²SCAN can give a metal moments that are too large, or that the real one lacks, and can choose the wrong order."], "values": {"anisotropy_constant_MJ_per_m3": 0.081, "anisotropy_energy_meV_per_magnetic_atom": 0.081, "easy_axis": "a", "hard_axis": "c", "direction_is_clear_of_the_k_point_error": true, "anisotropy_field_T": 0.98, "magnetic_hardness_parameter": 1.53, "bound_on_the_energy_product_kJ_per_m3": 9, "spin_magnetisation_T": 0.21, "orbital_moments_μB": {"spins along a": {"Co": 0.063, "Pd1": 0.01, "Pd2": 0.015, "Cu1": 0.002}, "spins along b": {"Co": 0.062, "Pd1": 0.015, "Pd2": 0.012, "Cu1": 0.002}}}, "structure": {"cell": {"a": 4.222, "b": 5.965, "c": 12.651}, "sites": [["Co", "2a", 0, 0, 0], ["Pd", "4h", 0, 0.2496, 0.5], ["Pd", "8l", 0, 0.2496, 0.1661], ["Cu", "2d", 0.5, 0, 0.5], ["Cu", "4i", 0, 0, 0.3328], ["Cu", "4j", 0.5, 0, 0.1674]], "relaxed_in": "r²SCAN", "starting_structure": "a calculated one from the Alexandria database"}, "ground_state": {"method": "r²SCAN", "program": "dft", "energy_above_hull_meV_per_atom": 0, "magnetic_order": "ferromagnetic"}, "notes_on_the_results": {"notes": ["Spin–orbit coupling is added to the collinear state by second variation. In r²SCAN the spin moments within atomic spheres are Co 2.33, Pd1 0.10, Pd2 0.08, Cu1 0.03 μB.", "The easiest direction is a. Spins along b cost 0.081 meV per magnetic atom more, and along c, the hardest, 0.171. The barrier between the first two is K = 0.081 MJ/m³, to within about 0.027 from the k-points and how they are summed.", "In meV per magnetic atom, the energy along b less that along a is made of +0.062 from spin–orbit coupling in second variation with smearing, +0.012 from removing the smearing and +0.007 from the dipolar fields between the atoms (without a sample's shape). Half the change in each element's spin–orbit energy is Co +0.034, Pd −0.004, Cu +0.042. That splits what two elements cause together equally between them, and would add up to the first part if second order were exact.", "Orbital moments are means over a site's atoms, projected on orthogonalised (Löwdin) atomic orbitals, in second variation, and positive where parallel to the atom's spin.", "The dipolar part is summed over the spin density of the run without spin–orbit coupling. It leaves out each atom's field on itself, taking an atom to be all the points that lie nearest to it.", "In its projected form, r²SCAN sees the spin density only along the direction that is being tested, so a tilt of the spins away from that direction has no exchange field.", "The finest k-mesh has 1,944 points. The directions' energies are summed on it by tetrahedra, which have no smearing but converge more slowly with the k-mesh. The density, the spin and orbital moments and the elements' shares have a Gaussian smearing of 0.1 eV. The PAW data and the cutoff, of 561 eV, are the defaults of the DFT code."]}, "run_times": {"this_property": ["r²SCAN single point (12 atoms, 243 k-points, spin-polarised): 32 s on 8 vCPUs (Intel Xeon).", "NumPy and SciPy, dipolar sum over the spin density: 6 s on 8 vCPUs (Intel Xeon).", "r²SCAN single point with force-theorem magnetic anisotropy, continued from the converged state (12 atoms, 243 k-points, 1,944-point k-mesh for the non-self-consistent bands, spin-polarised): 11 min on 8 vCPUs (Intel Xeon).", "Together these used 91 vCPU-minutes."]}}